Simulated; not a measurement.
{"defect": "interstitial O", "place": "3.4 Å into the amorphous HfO₂ from interface 2, amorphous HfO₂ over amorphous SiO₂", "stack": "amorphous HfO₂ on amorphous SiO₂", "series": ["interstitial O in a stack of amorphous HfO₂ on amorphous SiO₂, by its depth at interface 2, amorphous HfO₂ over amorphous SiO₂"], "model": "The clean cell has 225 atoms and is 11.0 × 11.0 Å in the plane. It repeats 12 Å of amorphous HfO₂ and 12 Å of amorphous SiO₂, with no vacuum. The periodic stack has 12 Å of amorphous HfO₂ and 12 Å of amorphous SiO₂, with two abrupt interfaces and no hydrogen. Both glasses were melted and quenched together, with walls to keep their cations from mixing, on the learned potential NEP89, and then annealed on the learned potential PET-MAD, while a restraint kept the layers from polarising along the normal. This one was chosen from 12 that r²SCAN relaxed, by their energies, gaps, built-in fields and odd coordinations. r²SCAN aged it by keeping whichever of 441 local disturbances lowered it, and relaxed its atoms and its period at a fixed area. It is one model of many possible local structures.", "method": "Plane-wave PAW DFT in our DFT code, with waves that fade out about a cutoff of 510 eV and end at 561, the one k-point (¼, ¼, ¼) and 0.01 eV of Gaussian smearing. The meta-GGA r²SCAN and the screened hybrid HSE06 each relaxed all the atoms, at a fixed lattice. The learned potential PET-MAD, which knows no charge, relaxed 76 starts near this site and proposed 30 forms. Rough neutral single points, and then the relaxed states' orbitals, suggested which charges could be stable with the Fermi level between about -0.3 and 5.8 eV on HSE06's scale below. No charge past ±4 was tried, nor past ±2 in a cell that differs from the clean one only by an O atom or an added H. r²SCAN relaxed the likeliest forms, and some that were built by rule, with the charge +2, +1, 0, −1 or −2. In each charge that it held, it also relaxed any new form among the lowest two that another learned potential found from those forms and 32 or more distortions. That search had two rounds, whose starts and forms are counted together, repeats included. The second had more and other distortions, and handed up to twice as many forms to r²SCAN. In the end each charge's Gaussian was moved across the layers from the defect's centre, by its fitted dipole over that charge and by 4 Å at most. The dipole was fitted again there, and that correction is the one used unless it gave a lower energy. The forms were then ranked again. HSE06 relaxed the lowest of them and further starts, with the charge +2, +1, 0, −1 or −2. Each charge's lowest state was then solved again, in every functional, with a free spin and a search for lower electronic states. A charge counts only if it stays at the defect. Its periodic images are removed by this study's own solution of Komsa and Pasquarello's model, with a Gaussian charge and a fitted dipole between layers of calculated permittivity, lined up at the far atoms. As a check, HSE06 relaxed each state again in a cell of twice the area, without that search. A layer's band edges are calculated apart, in the same functional on a k-mesh, and lined up by the potential at its inner atoms. They are the bulk material's, and lack a thin layer's confinement, though a monolayer's are those of the lone sheet. A crystal's have r²SCAN's shift from spin–orbit coupling, which nothing else has, and a glass's lie in the tails of its bands. No energy has vibrations or temperature.", "known_errors": "Against 10 measured levels of dangling bonds at Si and SiC under SiO₂, HSE06 was 0.58 eV off on average (28% of the gap). That failed our check, as it did no better between like cases than predicting no change. On Si its +1/0 levels were on average 0.31 eV too low (28%), and its 0/−1 levels 0.13 eV too high (12%). On SiC those of a C adatom over a second-layer C, which may not be the measured centre, were 2.01 eV too high (62%). Against 46 measured levels of main-group defects in bulk crystals, placed in the middle of such stacks' channels, HSE06 gave a value for 43, and was 0.13 eV off on average (7% of the gap). That missed our marks, but beat predicting no change between like cases. Against 24 measured levels of transition metals placed likewise, HSE06 was 0.18 eV off on average (13% of the gap). That passed our check. Against 9 measured levels in insulators, which are less surely assigned, HSE06 gave a value for 7, and was 0.54 eV off on average (8% of the insulator's calculated gap), mostly too low. That missed our marks, but beat predicting no change between like cases. Against 36 measured valence offsets at insulators, HSE06 was 0.73 eV off on average (36% of their size), mostly too low. That missed our marks, but beat predicting no change between like cases. HSE06's isotropic hyperfine couplings were a median of 22% from 9 measured ones. That missed our marks, but beat predicting no change between like cases. This stack's HSE06 barrier for holes from amorphous HfO₂ into amorphous SiO₂, as a mean over its interfaces, is 0.37 eV (36%) under the median of 2 laboratories' measurements. A 4×4 k-mesh moved r²SCAN's formation energies of seven defects by up to 0.03 eV (about 1%) in a stack on Si that is 12 Å wide, and a Si vacancy's by 0.18 eV (about 5%) in one of 11 Å. The search for forms had one round unless the method says two, and it can miss a lower one, above all in a glass. After one round, a harder search put some charge over 0.1 eV lower in r²SCAN in 18 of 70 random defects, by 0.55 eV on average (19% of those formation energies) and up to 1.3. After two, a third round did so in 8 of 50 others, by 0.47 eV on average (23% of those formation energies) and up to 1.0. A state with fewer than two unpaired electrons had our DFT code's light search for lower electronic states, and its standard one lowered none of 180 such states. In 139 defects, VASP's r²SCAN levels on the same structures differed by 0.02 eV on average (0.8% of the first layer's HSE06 gap).", "notes": ["In HSE06's charge −2 the stack has rebonded well beyond the defect, and an atom over 5 Å away has moved by over 1 Å. Its energy and levels include that rearrangement.", "In HSE06's charge −2 the added atom has pushed one of the stack's own over 2 Å away. The place given is the added atom's, and the trap may lie several Å from it.", "A cell of twice the area moves HSE06's energy of charge +2 by +0.19 eV, so the values aren't converged to better than that.", "A level within about 1 eV of an edge of amorphous HfO₂ may be that of a carrier which the glass traps by itself, beside the defect.", "In charge +2 it lies 5.4 Å into the amorphous HfO₂ from interface 2, amorphous HfO₂ over amorphous SiO₂.", "In charge +1 it lies 5.3 Å into the amorphous HfO₂ from interface 2, amorphous HfO₂ over amorphous SiO₂.", "In the cell of twice the area, the stack rearranged far from the defect in charge −2, so that gives no check."], "conventions": "Edges, levels and orbitals count from each functional's own valence edge of amorphous HfO₂, where that layer comes nearest to the defect. A formation energy has the Fermi level there, and exchanges atoms with O₂ molecules. Atoms keep their numbers in the clean stack. The near atoms' places count from the defect's centre, with z across the layers. Each is at its periodic image nearest that, so a bond may cross the cell's edge. An IAO charge is an atom's charge in our DFT code's intrinsic atomic orbitals. A distortion includes any shift of whole layers against each other, which so small a cell can exaggerate.", "band_edges_eV": {"HSE06": {"amorphous HfO₂": {"valence": 0.0, "conduction": 5.55}, "amorphous SiO₂": {"valence": -0.52, "conduction": 6.95}}, "HISS": {"amorphous HfO₂": {"valence": 0.0, "conduction": 6.36}, "amorphous SiO₂": {"conduction": 7.91}}, "TASK": {"amorphous HfO₂": {"valence": 0.0, "conduction": 5.32}, "amorphous SiO₂": {"valence": -0.54, "conduction": 7.96}}, "r²SCAN": {"amorphous HfO₂": {"valence": 0.0, "conduction": 4.44}, "amorphous SiO₂": {"valence": -0.44, "conduction": 5.92}}}, "lowest held charges as the Fermi level rises through the gap of amorphous HfO₂": {"HSE06": ["+2", "0", "−2"], "HISS": ["+2", "0", "−2"], "TASK": ["0", "−2"], "r²SCAN": ["0", "−2"]}, "charge_transition_levels": [{"charges": "+2/+1", "eV": {"HSE06": 1.17, "HISS": 1.59, "TASK": 0.25}, "against amorphous HfO₂": {"in the gap": ["HSE06", "HISS", "TASK"]}, "in_HSE06": {"both_charges_can_be_the_lowest": false, "mass_weighted_distortion_angstrom_root_u": 16.1, "note": "The two charges differ in their bonds, so the distortion and any relaxation energy include that rebonding, which may have a barrier.", "from the edges of amorphous HfO₂, eV": {"over_valence": 1.17, "under_conduction": 4.39}, "from the edges of amorphous SiO₂, eV": {"over_valence": 1.69, "under_conduction": 5.78}, "eV in a cell of twice the area": 0.94}}, {"charges": "+2/0", "eV": {"TASK": -0.17}, "against amorphous HfO₂": {"in the gap": ["HSE06", "HISS"], "under the valence edge": ["TASK"]}, "in_HSE06": {"both_charges_can_be_the_lowest": true, "mass_weighted_distortion_angstrom_root_u": 23.1, "note": "The two charges differ in their bonds, so the distortion and any relaxation energy include that rebonding, which may have a barrier.", "from the edges of amorphous HfO₂, eV": {"under_conduction": 4.92}, "from the edges of amorphous SiO₂, eV": {"over_valence": 1.15, "under_conduction": 6.32}, "eV in a cell of twice the area": 0.54}}, {"charges": "+1/0", "eV": {"HSE06": 0.1, "HISS": 0.51, "TASK": -0.59, "r²SCAN": -0.64}, "against amorphous HfO₂": {"in the gap": ["HSE06", "HISS"], "under the valence edge": ["TASK", "r²SCAN"]}, "in_HSE06": {"both_charges_can_be_the_lowest": false, "mass_weighted_distortion_angstrom_root_u": 15.8, "note": "The two charges differ in their bonds, so the distortion and any relaxation energy include that rebonding, which may have a barrier.", "from the edges of amorphous HfO₂, eV": {"over_valence": 0.1, "under_conduction": 5.46}, "from the edges of amorphous SiO₂, eV": {"over_valence": 0.62, "under_conduction": 6.85}, "at the fixed atoms of charge +1": {"vertical_level_eV": 2.74, "relaxation_energy_eV": 2.64}, "eV in a cell of twice the area": 0.13}}, {"charges": "0/−1", "eV": {"HSE06": 2.68, "HISS": 3.26, "TASK": 1.85, "r²SCAN": 1.7}, "against amorphous HfO₂": {"in the gap": ["HSE06", "HISS", "TASK", "r²SCAN"]}, "in_HSE06": {"both_charges_can_be_the_lowest": false, "note": "The two charges differ in their bonds, so the distortion and any relaxation energy include that rebonding, which may have a barrier.", "from the edges of amorphous HfO₂, eV": {"over_valence": 2.68, "under_conduction": 2.88}, "from the edges of amorphous SiO₂, eV": {"over_valence": 3.2, "under_conduction": 4.28}, "at the fixed atoms of charge −1": {"vertical_level_eV": -0.02, "relaxation_energy_eV": 2.7}, "eV in a cell of twice the area": 2.71}}, {"charges": "0/−2", "eV": {"HSE06": 2.15, "HISS": 2.71, "TASK": 1.31, "r²SCAN": 1.33}, "against amorphous HfO₂": {"in the gap": ["HSE06", "HISS", "TASK", "r²SCAN"]}, "in_HSE06": {"both_charges_can_be_the_lowest": true, "note": "The two charges differ in their bonds, so the distortion and any relaxation energy include that rebonding, which may have a barrier.", "from the edges of amorphous HfO₂, eV": {"over_valence": 2.15, "under_conduction": 3.4}, "from the edges of amorphous SiO₂, eV": {"over_valence": 2.67, "under_conduction": 4.8}}}, {"charges": "−1/−2", "eV": {"HSE06": 1.63, "HISS": 2.15, "TASK": 0.77, "r²SCAN": 0.95}, "against amorphous HfO₂": {"in the gap": ["HSE06", "HISS", "TASK", "r²SCAN"]}, "in_HSE06": {"both_charges_can_be_the_lowest": false, "note": "The two charges differ in their bonds, so the distortion and any relaxation energy include that rebonding, which may have a barrier.", "from the edges of amorphous HfO₂, eV": {"over_valence": 1.63, "under_conduction": 3.93}, "from the edges of amorphous SiO₂, eV": {"over_valence": 2.15, "under_conduction": 5.32}, "at the fixed atoms of charge −1": {"vertical_level_eV": 4.05, "relaxation_energy_eV": 2.43}, "at the fixed atoms of charge −2": {"vertical_level_eV": 0.22, "relaxation_energy_eV": 1.4}}}], "U = E(q+1) + E(q−1) − 2E(q), in eV, by q": {"+1": {"HISS": -1.08, "TASK": -0.84}, "0": {"HSE06": 2.58, "HISS": 2.75, "TASK": 2.44, "r²SCAN": 2.34}}, "charge_states": [{"charge": "+2", "formation_energy_eV": {"HSE06": -0.36, "HISS": -1.23}, "in_HSE06": {"net_spin_moment_mu_B": 0, "atoms": [{"atom": "O226", "bonds_angstrom": {"O108": 1.434, "O171": 1.435}, "bond_angles_degrees": [103.8], "iao_charge": -0.01}, {"atom": "Hf6", "bonds_angstrom": {"O107": 2.007, "O98": 2.035, "O77": 2.07, "O80": 2.139, "O119": 2.196, "O191": 2.232, "O180": 2.648}, "iao_charge": 1.55, "iao_charge_in_the_clean_stack": 1.6}, {"atom": "O171", "bonds_angstrom": {"O226": 1.435, "Hf35": 2.069, "Hf18": 2.351}, "bond_angles_degrees": [92.2, 118.2, 135.6], "iao_charge": -0.4, "iao_charge_in_the_clean_stack": -0.77}, {"atom": "Hf11", "bonds_angstrom": {"O181": 2.021, "O84": 2.073, "O163": 2.109, "O194": 2.153, "O204": 2.159, "O65": 2.185}, "iao_charge": 1.61, "iao_charge_in_the_clean_stack": 1.6}, {"atom": "O69", "bonds_angstrom": {"Hf34": 2.042, "Hf20": 2.126, "Hf8": 2.186}, "bond_angles_degrees": [98.0, 102.5, 115.8], "iao_charge": -0.78, "iao_charge_in_the_clean_stack": -0.83}, {"atom": "Hf20", "bonds_angstrom": {"O195": 2.062, "O106": 2.081, "O109": 2.083, "O69": 2.126, "O91": 2.128, "O222": 2.134}, "iao_charge": 1.54, "iao_charge_in_the_clean_stack": 1.57}, {"atom": "O50", "bonds_angstrom": {"Hf34": 2.046, "Hf40": 2.081, "Hf14": 2.123}, "bond_angles_degrees": [99.4, 107.9, 152.5], "iao_charge": -0.76, "iao_charge_in_the_clean_stack": -0.78}, {"atom": "Hf28", "bonds_angstrom": {"O75": 2.003, "O115": 2.022, "O216": 2.044, "O183": 2.049, "O92": 2.111, "O212": 2.38}, "iao_charge": 1.59, "iao_charge_in_the_clean_stack": 1.59}], "new_bonds_angstrom": {"Hf6–O180": 2.65, "Hf14–O50": 2.12, "Hf35–O98": 2.1, "Hf39–O105": 2.58, "O108–O226": 1.43, "O171–O226": 1.44}, "broken_bonds_angstrom": {"Hf6–O171": 3.38, "Hf11–O69": 3.02, "Hf20–O50": 3.39, "Hf28–O89": 3.04, "Hf34–O98": 2.92}, "largest_move_of_a_host_atom_angstrom": {"within 5 Å": 1.24, "beyond": 0.96}, "localised_orbitals": [{"eV": -0.06, "spin": "both", "filling": 1.0, "share_on_the_near_atoms": 0.73, "largest_shares": {"O226": 0.28, "O171": 0.24, "O108": 0.1, "O97": 0.04}}], "included_correction_for_periodic_images_eV": 0.02, "near_atoms_angstrom": {"O89": [0.28, 0.85, -0.3], "Hf26": [-1.69, 1.08, -0.23], "O183": [-1.88, -0.65, -1.35], "Hf2": [1.21, 1.36, 1.62], "O211": [-0.89, 1.43, 1.95], "O115": [1.55, -0.54, -2.05], "Hf28": [-0.21, -1.53, -2.13], "O108": [0.51, -0.67, 2.51], "O92": [0.22, -2.67, -0.41], "O103": [2.64, 0.32, 0.6], "Hf31": [2.22, 1.33, -1.31], "O202": [-2.75, -0.17], "O226": [1.34, -1.73, 2.02], "Hf7": [-1.77, -0.48, 2.79], "O178": [-1.69, 2.02, -2.27], "O99": [-1.17, 3.33, -0.07], "O184": [-1.7, -2.65, 2.05], "O75": [-0.62, -0.83, -3.96], "O212": [-1.98, -3.1, -1.93], "O171": [2.3, -1.93, 3.07], "O216": [0.8, -3.15, -2.86], "Hf35": [0.85, -1.77, 4.53], "O194": [-3.33, 3.68, 2.01], "O204": [-2.72, -5.08, 0.83], "Hf18": [4.11, -3.37, 2.65], "O181": [-4.88, -3.5, 2.05], "O107": [4.83, -0.13, 4.24], "O109": [3.37, 3.12, 4.65], "O98": [2.56, -2.43, 5.57], "O65": [-5.06, 4.66, 0.2], "O163": [-3.08, -4.98, 3.65], "O106": [-5.11, 2.14, 4.17], "O80": [3.36, 0.79, 6.18], "O119": [4.86, -2.81, 4.54], "Hf6": [4.14, -1.17, 5.8], "Hf14": [1.61, -4.45, 5.58], "Hf11": [-4.42, -5.47, 2.1], "O84": [4.51, -5.43, 2.24], "O77": [-4.84, -1.19, 6.24], "Hf20": [5.11, 3.17, 5.8], "Hf8": [-3.33, 5.34, 5.58], "O195": [-5.09, 1.52, 6.73], "Hf34": [4.78, -4.31, 5.8], "O191": [3.77, -0.85, 7.98], "O69": [-5.4, 5.04, 4.92], "O91": [-4.18, 3.91, 6.82], "O222": [3.9, 3.23, 7.57], "O50": [3.21, -5.19, 6.77], "O180": [4.71, -3.05, 7.58], "Hf40": [2.4, 4.52, 8.19]}}, "change of HSE06's formation energy in a cell of twice the area, eV": 0.19}, {"charge": "+1", "formation_energy_eV": {"HSE06": 0.81, "HISS": 0.36, "r²SCAN": 1.36}, "in_HSE06": {"net_spin_moment_mu_B": 1, "atoms": [{"atom": "O226", "bonds_angstrom": {"O108": 1.316, "Hf35": 2.236}, "bond_angles_degrees": [74.5], "iao_charge": -0.08}, {"atom": "O108", "bonds_angstrom": {"O226": 1.316, "Hf35": 2.27, "Hf2": 2.291, "Hf7": 2.351}, "bond_angles_degrees": [71.6, 93.1, 109.1, 120.5, 121.8, 136.5], "iao_charge": -0.29, "iao_charge_in_the_clean_stack": -0.73}, {"atom": "Hf28", "bonds_angstrom": {"O75": 2.01, "O115": 2.024, "O216": 2.046, "O183": 2.049, "O92": 2.102, "O212": 2.37}, "iao_charge": 1.59, "iao_charge_in_the_clean_stack": 1.59}, {"atom": "O89", "bonds_angstrom": {"Hf26": 1.982, "Hf2": 2.198, "Hf31": 2.288}, "bond_angles_degrees": [86.2, 110.0, 148.4], "iao_charge": -0.78, "iao_charge_in_the_clean_stack": -0.8}], "new_bonds_angstrom": {"Hf14–O50": 2.52, "Hf35–O226": 2.24, "O108–O226": 1.32}, "broken_bonds_angstrom": {"Hf28–O89": 2.94}, "largest_move_of_a_host_atom_angstrom": {"within 5 Å": 0.4, "beyond": 0.21}, "hirshfeld_spins": {"O226": 0.62, "O108": 0.26}, "hyperfine_couplings_MHz": [{"atom": "O226", "isotope": "O-17", "isotropic": -49.6, "principal_values": [-284.6, 66.0, 69.7]}, {"atom": "O108", "isotope": "O-17", "isotropic": -27.1, "principal_values": [-128.3, 21.2, 25.7]}, {"atom": "O171", "isotope": "O-17", "isotropic": -5.4, "principal_values": [-13.9, -1.2, -1.0]}, {"atom": "Hf7", "isotope": "Hf-177", "isotropic": 7.9, "principal_values": [4.9, 5.1, 13.7]}], "localised_orbitals": [{"eV": 2.14, "spin": "down", "filling": 0.0, "share_on_the_near_atoms": 0.96, "largest_shares": {"O226": 0.59, "O108": 0.25}}], "included_correction_for_periodic_images_eV": 0.0, "near_atoms_angstrom": {"O89": [0.17, 0.83, -0.34], "Hf26": [-1.79, 1.12, -0.24], "Hf2": [1.41, 1.56], "O108": [0.33, -0.59, 2.37], "O183": [-1.97, -0.61, -1.37], "O103": [2.5, 0.3, 0.57], "Hf28": [-0.27, -1.46, -2.13], "O115": [1.5, -0.48, -2.08], "O211": [-1.01, 1.47, 1.93], "O92": [0.17, -2.63, -0.44], "O226": [0.88, -1.72, 1.99], "Hf31": [2.17, 1.37, -1.32], "O202": [-2.87, -0.15, 1.01], "Hf7": [-1.97, -0.4, 2.8], "O178": [-1.75, 2.06, -2.26], "O99": [-1.21, 3.36, -0.09], "O184": [-1.73, -2.61, 1.98], "O75": [-3.97], "O212": [-2.03, -3.04, -1.95], "O216": [0.74, -3.07, -2.88], "Hf35": [0.7, -1.87, 4.21]}}, "change of HSE06's formation energy in a cell of twice the area, eV": -0.04}, {"charge": "0", "formation_energy_eV": {"HSE06": 0.91, "HISS": 0.87, "r²SCAN": 0.72}, "in_HSE06": {"net_spin_moment_mu_B": 0, "atoms": [{"atom": "O226", "bonds_angstrom": {"O89": 1.448, "Hf26": 2.188, "Hf2": 2.303, "Hf28": 2.421}, "bond_angles_degrees": [70.5, 70.6, 98.1, 101.8, 109.2, 158.5], "iao_charge": -0.4}, {"atom": "Hf2", "bonds_angstrom": {"O103": 2.015, "O108": 2.037, "O97": 2.057, "O120": 2.059, "O211": 2.172, "O89": 2.274, "O226": 2.303}, "iao_charge": 1.52, "iao_charge_in_the_clean_stack": 1.54}, {"atom": "O105", "bonds_angstrom": {"Hf31": 2.04, "Hf39": 2.16, "Hf29": 2.204}, "bond_angles_degrees": [106.7, 109.8, 142.5], "iao_charge": -0.79, "iao_charge_in_the_clean_stack": -0.77}, {"atom": "Hf28", "bonds_angstrom": {"O115": 2.026, "O75": 2.034, "O216": 2.051, "O183": 2.063, "O92": 2.1, "O226": 2.421, "O212": 2.47}, "iao_charge": 1.57, "iao_charge_in_the_clean_stack": 1.59}, {"atom": "O89", "bonds_angstrom": {"O226": 1.448, "Hf26": 2.186, "Hf31": 2.269, "Hf2": 2.274}, "bond_angles_degrees": [70.7, 72.7, 98.1, 102.8, 114.7, 159.0], "iao_charge": -0.41, "iao_charge_in_the_clean_stack": -0.8}], "new_bonds_angstrom": {"Hf2–O226": 2.3, "Hf26–O226": 2.19, "Hf28–O226": 2.42, "Hf39–O105": 2.16, "O89–O226": 1.45}, "broken_bonds_angstrom": {"Hf2–O105": 3.14, "Hf28–O89": 3.2}, "largest_move_of_a_host_atom_angstrom": {"within 5 Å": 0.82, "beyond": 0.22}, "included_correction_for_periodic_images_eV": 0.0, "near_atoms_angstrom": {"O226": [0.0, 0.0, 0.0], "O89": [0.34, 1.36, -0.37], "Hf26": [-1.84, 1.17, -0.21], "Hf2": [1.03, 1.77], "Hf28": [-0.22, -1.34, -2.0], "O183": [-2.03, -0.53, -1.42], "O115": [1.52, -0.31, -2.03], "O211": [-1.09, 1.52, 1.84], "O103": [2.53, 0.45, 0.56], "O92": [0.11, -2.63, -0.38], "O108": [0.22, 2.58], "O202": [-2.9, -0.15, 1.02], "Hf31": [2.38, 1.6, -1.34], "Hf7": [-1.88, -0.45, 2.76], "O178": [-1.75, 2.09, -2.26], "O99": [-1.23, 3.42, -0.14], "O184": [-1.78, -2.67, 1.98], "O105": [1.96, 3.27, -0.24], "O97": [1.24, 3.04, 2.27], "O75": [-0.6, -0.68, -3.89], "O212": [-2.05, -3.0, -1.95], "O216": [0.77, -2.95, -2.82], "O120": [2.38, 0.88, 3.32], "Hf29": [0.36, 4.26, 0.9], "Hf39": [3.8, 4.29, 0.26]}}, "change of HSE06's formation energy in a cell of twice the area, eV": 0.0, "higher_forms_without_the_electronic_search": {"HSE06": [{"eV_higher": 0.09, "net_spin_moment_mu_B": 0, "new_bonds_angstrom": {"Hf2–O226": 2.36, "Hf26–O226": 2.18, "Hf28–O226": 2.4, "O89–O226": 1.45}, "broken_bonds_angstrom": {"Hf2–O89": 3.15}}], "r²SCAN": [{"eV_higher": 0.13, "net_spin_moment_mu_B": 0, "new_bonds_angstrom": {"Hf2–O226": 2.36, "Hf26–O226": 2.2, "Hf28–O226": 2.39, "O89–O226": 1.48}, "broken_bonds_angstrom": {"Hf2–O89": 3.15}}, {"eV_higher": 0.22, "net_spin_moment_mu_B": 0, "new_bonds_angstrom": {"Hf13–O226": 2.41, "Hf26–O226": 2.34, "Hf28–O226": 2.11, "Hf39–O105": 2.13, "O183–O226": 1.48}, "broken_bonds_angstrom": {"Hf2–O105": 3.02, "Hf28–O89": 3.51}}, {"eV_higher": 0.57, "net_spin_moment_mu_B": 0, "new_bonds_angstrom": {"Hf2–O226": 2.14, "Hf15–O226": 2.02, "Hf38–O103": 2.68, "Hf39–O105": 2.14, "O103–O226": 1.49}, "broken_bonds_angstrom": {"Hf2–O105": 3.24, "Hf28–O89": 3.39}}, {"eV_higher": 0.65, "net_spin_moment_mu_B": 0, "new_bonds_angstrom": {"Hf13–O226": 2.12, "Hf28–O226": 2.28, "O92–O226": 1.47}, "broken_bonds_angstrom": {"Hf28–O89": 2.87}}, {"eV_higher": 0.89, "net_spin_moment_mu_B": 0, "new_bonds_angstrom": {"Hf2–O226": 2.38, "Hf7–O226": 2.25, "Hf35–O226": 2.24, "O108–O226": 1.5}}]}}, {"charge": "−1", "formation_energy_eV": {"HSE06": 3.58, "HISS": 4.13, "r²SCAN": 2.42}, "in_HSE06": {"net_spin_moment_mu_B": 1, "atoms": [{"atom": "O226", "bonds_angstrom": {"Hf26": 2.105, "Hf2": 2.286, "Hf28": 2.297}, "bond_angles_degrees": [97.5, 99.4, 151.9], "iao_charge": -0.56}, {"atom": "O89", "bonds_angstrom": {"Hf2": 2.184, "Hf31": 2.196, "Hf26": 2.21, "Hf29": 2.645}, "bond_angles_degrees": [85.7, 97.5, 99.9, 102.7, 103.9, 149.1], "iao_charge": -0.67, "iao_charge_in_the_clean_stack": -0.8}, {"atom": "Hf2", "bonds_angstrom": {"O103": 2.008, "O108": 2.036, "O97": 2.075, "O120": 2.136, "O211": 2.169, "O89": 2.184, "O226": 2.286}, "iao_charge": 1.51, "iao_charge_in_the_clean_stack": 1.54}, {"atom": "O105", "bonds_angstrom": {"Hf31": 2.035, "Hf39": 2.045, "Hf29": 2.184}, "bond_angles_degrees": [112.2, 115.1, 129.8], "iao_charge": -0.74, "iao_charge_in_the_clean_stack": -0.77}, {"atom": "Hf28", "bonds_angstrom": {"O115": 2.018, "O75": 2.061, "O216": 2.063, "O183": 2.065, "O92": 2.101, "O226": 2.297, "O212": 2.52}, "iao_charge": 1.57, "iao_charge_in_the_clean_stack": 1.59}], "new_bonds_angstrom": {"Hf2–O226": 2.29, "Hf26–O226": 2.11, "Hf28–O226": 2.3, "Hf29–O89": 2.65, "Hf39–O105": 2.04}, "broken_bonds_angstrom": {"Hf2–O105": 3.31, "Hf28–O89": 3.52}, "largest_move_of_a_host_atom_angstrom": {"within 5 Å": 1.17, "beyond": 0.29}, "hirshfeld_spins": {"O226": 0.58, "O89": 0.33}, "hyperfine_couplings_MHz": [{"atom": "O226", "isotope": "O-17", "isotropic": -56.3, "principal_values": [-259.8, 44.8, 46.1]}, {"atom": "O89", "isotope": "O-17", "isotropic": -64.2, "principal_values": [-187.5, -2.8, -2.5]}, {"atom": "O105", "isotope": "O-17", "isotropic": -12.0, "principal_values": [-22.4, -6.9, -6.8]}, {"atom": "O92", "isotope": "O-17", "isotropic": -8.9, "principal_values": [-15.9, -5.5, -5.4]}], "localised_orbitals": [{"eV": 0.26, "spin": "up", "filling": 1.0, "share_on_the_near_atoms": 0.62, "largest_shares": {"O89": 0.29, "O226": 0.22, "O105": 0.15, "O92": 0.05}}, {"eV": 3.74, "spin": "down", "filling": 0.0, "share_on_the_near_atoms": 0.89, "largest_shares": {"O226": 0.5, "O89": 0.29}}], "included_correction_for_periodic_images_eV": 0.03, "near_atoms_angstrom": {"O226": [-0.13, -0.18, 0.09], "O89": [0.42, 1.75, -0.28], "Hf26": [-1.71, 1.17, -0.22], "Hf2": [0.98, 1.0, 1.69], "Hf28": [-0.21, -1.3, -1.92], "O115": [1.52, -0.26, -1.99], "O183": [-2.06, -0.5, -1.46], "O103": [2.55, 0.47, 0.56], "O211": [-1.12, 1.53, 1.86], "O108": [0.21, -0.64, 2.61], "O92": [0.1, -2.71, -0.39], "O202": [-2.9, -0.15, 1.02], "Hf31": [2.37, 1.66, -1.29], "Hf7": [-1.89, -0.45, 2.74], "O178": [-1.73, 2.09, -2.27], "O99": [-1.3, 3.49, -0.13], "O184": [-1.74, -2.72, 1.98], "O75": [-0.59, -0.64, -3.83], "O97": [1.29, 2.98, 2.24], "O105": [2.13, 3.41, -0.27], "O216": [0.77, -2.89, -2.81], "O212": [-2.07, -3.0, -1.94], "O120": [2.38, 0.85, 3.3], "Hf29": [0.4, 4.15, 0.85], "Hf39": [3.86, 4.33, 0.28]}}, "change of HSE06's formation energy in a cell of twice the area, eV": 0.03, "higher_forms_without_the_electronic_search": {"HSE06": [{"eV_higher": 0.11, "net_spin_moment_mu_B": 1, "new_bonds_angstrom": {"Hf7–O226": 2.12, "Hf9–O100": 2.62, "Hf13–O226": 2.36, "Hf14–O50": 2.27, "Hf26–O226": 2.26, "Hf37–O186": 2.58, "Hf39–O105": 2.15}, "broken_bonds_angstrom": {"Hf2–O105": 3.0, "Hf9–O204": 2.95, "Hf11–O69": 3.23, "Hf20–O50": 2.96, "Hf28–O89": 3.41}}], "r²SCAN": [{"eV_higher": 0.12, "net_spin_moment_mu_B": 1, "new_bonds_angstrom": {"Hf7–O226": 2.12, "Hf9–O100": 2.59, "Hf13–O226": 2.33, "Hf14–O50": 2.28, "Hf26–O226": 2.26, "Hf37–O186": 2.58, "Hf39–O105": 2.16}, "broken_bonds_angstrom": {"Hf2–O105": 3.0, "Hf9–O204": 2.96, "Hf11–O69": 3.21, "Hf20–O50": 2.93, "Hf28–O89": 3.4, "Hf37–O184": 3.21}}, {"eV_higher": 0.16, "net_spin_moment_mu_B": 1, "new_bonds_angstrom": {"Hf2–O226": 2.3, "Hf12–O203": 2.11, "Hf26–O226": 2.06, "Hf29–O89": 2.14, "Hf31–O226": 2.19, "Hf32–O105": 2.16, "Hf39–O105": 2.13}, "broken_bonds_angstrom": {"Hf2–O105": 3.78, "Hf26–O89": 3.37, "Hf28–O89": 4.93, "Hf29–O105": 4.16, "Hf31–O203": 4.29}}, {"eV_higher": 0.21, "net_spin_moment_mu_B": 1, "new_bonds_angstrom": {"Hf13–O226": 2.35, "Hf14–O50": 2.34, "Hf26–O226": 2.26, "Hf28–O226": 2.17, "Hf39–O105": 2.11}, "broken_bonds_angstrom": {"Hf2–O105": 3.05, "Hf11–O69": 3.12, "Hf20–O50": 2.86, "Hf28–O89": 3.43}}, {"eV_higher": 0.36, "net_spin_moment_mu_B": 1, "new_bonds_angstrom": {"Hf2–O226": 2.11, "Hf14–O50": 2.36, "Hf15–O226": 1.95, "Hf37–O186": 2.5, "Hf38–O103": 2.53, "Hf39–O105": 2.1}, "broken_bonds_angstrom": {"Hf2–O105": 3.28, "Hf11–O69": 3.0, "Hf28–O89": 3.44}}, {"eV_higher": 0.41, "net_spin_moment_mu_B": 1, "new_bonds_angstrom": {"Hf2–O226": 2.22, "Hf3–O108": 2.43, "Hf7–O226": 2.25, "Hf35–O226": 2.06}}, {"eV_higher": 0.44, "net_spin_moment_mu_B": 1, "new_bonds_angstrom": {"Hf2–O226": 2.33, "Hf12–O203": 2.2, "Hf26–O226": 2.12, "Hf28–O226": 2.36, "Hf29–O89": 2.43, "Hf39–O105": 2.0}, "broken_bonds_angstrom": {"Hf2–O105": 3.75, "Hf28–O89": 3.93, "Hf29–O105": 3.4, "Hf31–O203": 3.88}}, {"eV_higher": 0.51, "net_spin_moment_mu_B": 1, "new_bonds_angstrom": {"Hf2–O226": 2.15, "Hf14–O50": 2.29, "Hf15–O115": 2.74, "Hf15–O226": 2.06, "Hf37–O186": 2.38, "Hf38–O103": 2.4, "Hf39–O105": 2.08}, "broken_bonds_angstrom": {"Hf2–O105": 3.31, "Hf5–O170": 2.89, "Hf11–O69": 3.02, "Hf15–O63": 3.08, "Hf20–O50": 2.89, "Hf28–O89": 3.54, "Hf37–O184": 3.27}}]}}, {"charge": "−2", "formation_energy_eV": {"HSE06": 5.21, "HISS": 6.28, "r²SCAN": 3.37}, "in_HSE06": {"net_spin_moment_mu_B": 0, "atoms": [{"atom": "O226", "bonds_angstrom": {"Hf26": 2.019, "Hf28": 2.254, "Hf31": 2.286, "Hf2": 2.592}, "bond_angles_degrees": [78.7, 97.3, 103.0, 103.9, 134.9, 146.6], "iao_charge": -0.82}, {"atom": "Hf2", "bonds_angstrom": {"O103": 2.018, "O97": 2.073, "O108": 2.093, "O120": 2.1, "O89": 2.11, "O211": 2.155, "O226": 2.592}, "iao_charge": 1.52, "iao_charge_in_the_clean_stack": 1.54}, {"atom": "O105", "bonds_angstrom": {"Hf31": 2.08, "Hf39": 2.101, "Hf32": 2.16}, "bond_angles_degrees": [101.1, 110.5, 147.0], "iao_charge": -0.78, "iao_charge_in_the_clean_stack": -0.77}, {"atom": "Hf26", "bonds_angstrom": {"O221": 2.015, "O226": 2.019, "O183": 2.086, "O202": 2.087, "O178": 2.249, "O211": 2.262, "O99": 2.367}, "iao_charge": 1.53, "iao_charge_in_the_clean_stack": 1.53}, {"atom": "O89", "bonds_angstrom": {"Hf31": 2.026, "Hf29": 2.045, "Hf2": 2.11}, "bond_angles_degrees": [97.3, 99.4, 162.8], "iao_charge": -0.73, "iao_charge_in_the_clean_stack": -0.8}, {"atom": "Hf28", "bonds_angstrom": {"O115": 2.042, "O75": 2.051, "O183": 2.079, "O92": 2.101, "O216": 2.104, "O226": 2.254, "O212": 2.486}, "iao_charge": 1.58, "iao_charge_in_the_clean_stack": 1.59}, {"atom": "Hf29", "bonds_angstrom": {"O89": 2.045, "O97": 2.092, "O56": 2.104, "O82": 2.114, "O99": 2.133, "O113": 2.176, "O81": 2.217}, "iao_charge": 1.48, "iao_charge_in_the_clean_stack": 1.46}, {"atom": "Hf31", "bonds_angstrom": {"O89": 2.026, "O105": 2.08, "O115": 2.102, "O223": 2.147, "O103": 2.157, "O187": 2.195, "O226": 2.286, "O85": 2.802}, "iao_charge": 1.53, "iao_charge_in_the_clean_stack": 1.58}], "new_bonds_angstrom": {"Hf2–O226": 2.59, "Hf12–O203": 2.1, "Hf26–O226": 2.02, "Hf28–O226": 2.25, "Hf29–O89": 2.04, "Hf31–O226": 2.29, "Hf32–O105": 2.16, "Hf39–O105": 2.1}, "broken_bonds_angstrom": {"Hf2–O105": 3.77, "Hf26–O89": 3.27, "Hf28–O89": 4.58, "Hf29–O105": 4.06, "Hf31–O203": 4.32}, "largest_move_of_a_host_atom_angstrom": {"within 5 Å": 2.3, "beyond": 1.86}, "included_correction_for_periodic_images_eV": 0.13, "near_atoms_angstrom": {"O226": [0.03, 0.4, -0.54], "Hf26": [-1.84, 1.09, -0.25], "Hf2": [1.04, 1.22, 1.7], "Hf28": [-0.28, -1.34, -1.94], "O103": [2.39, 0.23, 0.58], "O108": [0.22, -0.57, 2.42], "O211": [-1.09, 1.58, 1.83], "O183": [-2.15, -0.6, -1.43], "O92": [0.12, -2.67, -0.37], "Hf31": [2.0, 1.32, -1.24], "O115": [1.57, -0.5, -2.19], "O89": [2.55, 0.07], "O202": [-2.82, -0.23, 1.03], "Hf7": [-1.86, -0.41, 2.76], "O178": [-1.8, 2.04, -2.29], "O99": [-1.38, 3.41, -0.13], "O184": [-1.73, -2.65, 2.0], "O223": [2.48, -2.82], "O75": [-0.66, -0.69, -3.85], "O221": [-3.61, 2.05, -0.2], "O212": [-2.08, -3.06, -1.92], "O216": [0.68, -2.99, -2.81], "O120": [2.43, 0.93, 3.25], "O187": [3.87, 0.21, -1.52], "O97": [1.3, 3.14, 2.45], "Hf29": [0.27, 4.2, 0.97], "O105": [3.58, 2.58, -0.73], "O113": [-0.1, -4.66, 1.1], "O85": [3.05, 1.02, -3.82], "O81": [0.54, 5.09, -1.04], "O56": [-0.9, 4.48, 2.7], "Hf32": [5.45, 1.49, -0.77], "O82": [2.13, 5.18, 1.19], "Hf39": [4.18, 4.38, 0.17]}}, "higher_forms_without_the_electronic_search": {"HSE06": [{"eV_higher": 0.26, "net_spin_moment_mu_B": 0, "new_bonds_angstrom": {"Hf2–O226": 2.09, "Hf12–O203": 2.14, "Hf13–O81": 2.48, "Hf26–O226": 2.05, "Hf27–O89": 2.02, "Hf29–O89": 2.17, "Hf31–O226": 2.1, "Hf32–O105": 2.18, "Hf39–O105": 2.06}, "broken_bonds_angstrom": {"Hf2–O89": 3.47, "Hf2–O105": 3.8, "Hf26–O89": 3.62, "Hf27–O223": 2.97, "Hf28–O89": 5.16, "Hf29–O105": 4.08, "Hf31–O85": 3.43, "Hf31–O203": 4.28}}], "r²SCAN": [{"eV_higher": 0.25, "net_spin_moment_mu_B": 0, "new_bonds_angstrom": {"Hf2–O226": 2.1, "Hf12–O203": 2.15, "Hf13–O81": 2.47, "Hf26–O226": 2.05, "Hf27–O89": 2.02, "Hf29–O89": 2.18, "Hf31–O226": 2.09, "Hf32–O105": 2.18, "Hf39–O105": 2.06}, "broken_bonds_angstrom": {"Hf2–O89": 3.46, "Hf2–O105": 3.81, "Hf26–O89": 3.63, "Hf27–O223": 2.91, "Hf28–O89": 5.17, "Hf29–O105": 4.09, "Hf31–O85": 3.42, "Hf31–O203": 4.28}}, {"eV_higher": 0.42, "net_spin_moment_mu_B": 0, "new_bonds_angstrom": {"Hf2–O226": 2.28, "Hf26–O226": 2.01, "Hf28–O226": 2.16, "Hf29–O89": 2.22, "Hf39–O105": 1.99}, "broken_bonds_angstrom": {"Hf2–O105": 3.44, "Hf28–O89": 3.73}}, {"eV_higher": 0.57, "net_spin_moment_mu_B": 0, "new_bonds_angstrom": {"Hf2–O226": 2.02, "Hf14–O50": 2.31, "Hf15–O226": 1.89, "Hf37–O186": 2.35, "Hf38–O73": 2.77, "Hf38–O103": 2.24, "Hf39–O105": 2.07}, "broken_bonds_angstrom": {"Hf2–O105": 3.34, "Hf5–O170": 2.93, "Hf11–O69": 3.01, "Hf15–O63": 3.06, "Hf20–O50": 2.87, "Hf28–O89": 3.55, "Hf37–O184": 3.28, "Hf38–O109": 2.89}}, {"eV_higher": 0.62, "net_spin_moment_mu_B": 0, "new_bonds_angstrom": {"Hf13–O226": 2.13, "Hf26–O226": 2.08, "Hf28–O226": 2.17, "Hf39–O105": 2.12, "Si145–O183": 1.85}, "broken_bonds_angstrom": {"Hf2–O105": 3.07, "Hf11–O69": 2.99, "Hf28–O89": 3.48}}]}}], "to_add_to_HSE06's_formation_energies_eV": {"with O from amorphous HfO₂ that is in equilibrium with the element Hf": 5.2}, "charges_tried_and_not_held": {"r²SCAN": {"+2": "a hole lay in the stack's own filled states, wholly or in part"}}, "agreement_of_the_functionals": {"formation_energies_of_one_sign": "5 of 5"}, "run_times": ["r²SCAN relaxation in our DFT code, 35 runs (225 to 226 atoms): 109 to 1,484 s each on 16 vCPUs (AMD EPYC, AMD EPYC 9755, Intel Xeon, Intel Xeon 6975P-C).", "search of the defect's forms with the learned potential PET-MAD, 2 runs (226 atoms): 266 to 489 s each on 16 vCPUs (AMD EPYC, Intel Xeon).", "r²SCAN single point with a search for lower states in our DFT code, 5 runs (225 to 226 atoms): 203 to 849 s each on 16 vCPUs (AMD EPYC, AMD EPYC 9755, Intel Xeon).", "r²SCAN rough single points on the proposed forms in our DFT code, 8 runs (226 atoms): 172 to 321 s each on 16 vCPUs (AMD EPYC 9755, AMD EPYC 9R45, Intel Xeon, Intel Xeon 6975P-C).", "relaxations with a learned potential, and not DFT, 8 runs (226 atoms): 4 to 17 s each on one shared H100.", "HSE06 relaxation in our DFT code, 5 runs (225 to 226 atoms): 466 to 1,266 s each on 16 vCPUs (AMD EPYC, AMD EPYC 9R45, Intel Xeon 6975P-C).", "HSE06 single point with a search for lower states in our DFT code (225 atoms): 48 s on one H200.", "HSE06 relaxation in our DFT code, 3 runs (226 atoms): 535 to 2,484 s each on 32 vCPUs (AMD EPYC, Intel Xeon).", "HSE06 relaxation in our DFT code, 4 runs (226 to 451 atoms): 28 to 164 s each on one H100.", "HSE06 single point with a search for lower states in our DFT code, 9 runs (226 atoms): 935 to 2,448 s each on 32 vCPUs (AMD EPYC, AMD EPYC 9755, Intel Xeon).", "HISS single point with a search for lower states in our DFT code, 5 runs (226 atoms): 1,265 to 2,345 s each on 32 vCPUs (AMD EPYC, Intel Xeon).", "HISS single point with a search for lower states in our DFT code (225 atoms): 75 s on one H200.", "TASK single point with a search for lower states in our DFT code, 6 runs (225 to 226 atoms): 191 to 621 s each on 16 vCPUs (AMD EPYC, AMD EPYC 9755, Intel Xeon, Intel Xeon 6975P-C).", "HSE06 relaxation in our DFT code, 5 runs (451 atoms): 1,405 to 4,956 s each on 60 vCPUs (AMD EPYC, Intel Xeon)."]}